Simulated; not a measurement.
{"formula": "Rb3NaTl2Cl6", "space_group": "C2/m", "property": "relaxed structure and formation energy", "method": {"name": "r²SCAN+rVV10", "program": "our DFT code"}, "notes": ["A learned potential took the relaxation's first steps, and DFT finished it. No distortion of lower symmetry was looked for, except any that an order of spins or orbitals brings, so the crystal may be unstable against one.", "The values with spin–orbit coupling rest on a further run, with no atom moved. All the others leave it out. In our tests on six compounds, our DFT code and VASP differed by 0.01 eV per atom on average in the coupling's effect on the formation energy.", "The hull is built from a list of measured and predicted phases of these elements, in the same method. Most of those were relaxed by a learned potential and then loosely by DFT, which in a few left the potential's cell as it was.", "Without spin–orbit coupling, which lowers free atoms of Tl, Pb, Bi and Po, the cohesive energy is too high.", "A label such as Rb1 counts that element's sites, in the structure's order.", "The formation energy is relative to bcc Rb, bcc Na, hcp Tl and Cl₂ molecules.", "Our list of phases has no other structure of this formula, so none was compared.", "Without spin–orbit coupling, the gap in r²SCAN+rVV10 of a halide of Tl or Pb is typically about 10% too narrow.", "With spin–orbit coupling a gap in r²SCAN+rVV10 is usually too narrow, so it needn't be nearer the real one than the gap without."], "values": {"formation_energy_eV_per_atom": -1.867, "energy_above_hull_meV_per_atom": 37, "cohesive_energy_eV_per_atom": 3.22, "band_gap_eV": 4.02, "gap_is_direct": false, "least_direct_gap_eV": 4.03, "density_g_per_cm3": 3.93, "volume_Å3_per_atom": 31.68, "magnetic_order": "none", "formation_energy_with_spin_orbit_eV_per_atom": -1.837, "band_gap_with_spin_orbit_eV": 3.84, "least_direct_gap_with_spin_orbit_eV": 3.85, "dimensions_of_bonding": 3, "is_polar": false, "nearest_neighbours_Å": {"Na–Cl": 2.92, "Tl–Cl": 3.17, "Rb–Cl": 3.19}, "neighbours": {"Rb1": "6 Cl (4 at 3.19 and 2 at 3.38 Å) [RbCl₆ octahedron, angles 82 to 98°]", "Rb2": "6 Cl (2 at 3.19, 2 at 3.22 and 2 at 3.33 Å) [RbCl₆ octahedron, angles 81 to 95°]", "Na": "6 Cl (4 at 2.92 and 2 at 2.96 Å) [NaCl₆ octahedron]", "Tl": "6 Cl (4 at 3.17 and 2 at 3.18 Å) [TlCl₆ octahedron, angles 80 to 95°]", "Cl1": "1 Na at 2.96 Å, 2 Tl at 3.17 Å and 3 Rb (2 at 3.22 and 1 at 3.38 Å)", "Cl2": "1 Na at 2.92 Å, 2 Tl at 3.17 and 3.18 Å and 3 Rb (2 at 3.19 and 1 at 3.33 Å)"}, "lowest_mixture_of_other_formulas": [{"formula": "RbCl", "space_group": "Pm-3m", "share_of_atoms": 0.5, "formation_energy_eV_per_atom": -2.282, "structure_is_from": "the Materials Project"}, {"formula": "TlCl", "space_group": "Pm-3m", "share_of_atoms": 0.333, "formation_energy_eV_per_atom": -1.214, "structure_is_from": "the Materials Project"}, {"formula": "NaCl", "space_group": "Fm-3m", "share_of_atoms": 0.167, "formation_energy_eV_per_atom": -2.147, "structure_is_from": "the Materials Project"}], "energy_above_that_mixture_meV_per_atom": 37}, "structure": {"cell": {"a": 7.825, "b": 13.485, "c": 7.663, "beta": 109.89}, "sites": [["Rb", "2a", 0, 0, 0], ["Rb", "4g", 0, 0.3255, 0], ["Na", "2d", 0, 0.5, 0.5], ["Tl", "4h", 0, 0.164, 0.5], ["Cl", "4i", 0.27, 0, 0.7368], ["Cl", "8j", 0.2303, 0.3451, 0.7289]], "relaxed_in": "r²SCAN+rVV10", "before_relaxation": {"source": "a calculated one from the Alexandria database", "space_group": "C2/m", "cell": {"a": 7.967, "b": 13.793, "c": 7.886, "beta": 109.76}, "sites": [["Rb", "2a", 0, 0, 0], ["Rb", "4g", 0, 0.3293, 0], ["Na", "2d", 0, 0.5, 0.5], ["Tl", "4h", 0, 0.1654, 0.5], ["Cl", "4i", 0.2669, 0, 0.7327], ["Cl", "8j", 0.2337, 0.3438, 0.7328]]}}, "notes_on_the_results": {"notes": ["Through its 6 Cl, Na shares edges with 6 Tl. Through its 6 Cl, Tl shares edges with 3 Na and 3 Tl. That count leaves out Rb.", "The RbCl in the mixture lies 5 meV per atom below its usual form, which is in space group Fm-3m (COD 9009736).", "No moments survive from a start with parallel spins.", "The band gap is indirect, from a point near k = (0.07, 0, −0.25) to the zone-boundary point k = (0, 0, 0.5). At their nearest, the two edges' k-points lie 0.25 Å⁻¹ apart. The least direct gap lies at the zone-boundary point k = (0, 0, 0.5). Here k is in the reciprocal axes of the conventional cell."], "on_the_method": {"known_error": "On compounds with a large volume per atom in our tests, it missed measured formation enthalpies by 0.06 eV per atom and volumes by 1.7% on average. Its competing phases and elements may have used any of our builds. Put on one zero, their energies agreed within 0.13 meV per atom in nine of ten, but about one magnetic run in fifty ended in another state."}}, "run_times": {"relaxation_and_ground_state": ["The learned potential PET-MAD, first guess at the structure, which DFT may not use (12 atoms): 8 s on 4 vCPUs (AMD EPYC).", "Our DFT code, r²SCAN+rVV10 single point, 2 runs (12 atoms, 3×3×3 k-mesh): 15 s (spin-polarised) and 16 s on 4 vCPUs (Intel Xeon).", "Our DFT code, r²SCAN+rVV10 relaxation, 2 runs (12 atoms): 5 s (3×3×3 k-mesh, 6 steps) and 7 s (5×5×5 k-mesh, 2 steps) on 16 vCPUs (AMD EPYC).", "Our DFT code, r²SCAN+rVV10 single point with band energies (12 atoms, 3×3×3 k-mesh, bands at 80 k-points): 17 s on 16 vCPUs (Intel Xeon).", "Our DFT code, r²SCAN+rVV10 single point with band energies, 2 runs (12 atoms, 3×3×3 k-mesh): 12 s (bands at 11 k-points) and 15 s (bands at 19 k-points) on 4 vCPUs (Intel Xeon).", "Our DFT code, r²SCAN+rVV10+SOC single point with band energies, 2 runs (12 atoms, 3×3×3 k-mesh): 6 s (bands at 10 k-points) and 22 s (with a search for the band edges over many further k-points) on 16 vCPUs.", "Together these used 20 vCPU-minutes."]}}